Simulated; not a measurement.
{"material": "amorphous Si₀.₇P₀.₃O₂.₁₅ on 4H-SiC", "family": "amorphous insulators on GaN and silicon carbide", "design": {"channel": "4H-SiC", "host": "Si", "guest": "P", "share": 0.3, "nitrogen": 0}, "what": "one periodic stack of amorphous Si₀.₇P₀.₃O₂.₁₅ and 4H-SiC(0001), with two interfaces", "formula": "C120H24O83P10Si143", "method": "Quenched from the melt with the learned potential PET-MAD, and partly relaxed in r²SCAN with the channel's inner planes held. The barriers use this stack's line-up, HSE06 edges for the channel, and dielectric-dependent PBE0 edges for the vibrating glass. The channel is two mirrored halves, whose backs are capped with hydrogen and face each other across a gap.", "check_against_measurements": {"summary": "Barriers for holes were compared with 18 photoemission values from three groups, mostly of simple oxides on GaN. A change of insulator within one group's values was 0.63 eV off, against 1.03 eV for predicting no change, but among the metal oxides alone it was hardly better than predicting no change. Barriers for electrons failed the same check (1.6 eV off, no better than no change), and oxynitrides, the interface's own dipole and the other properties are unchecked.", "properties": {"barrier for holes": {"bar": "missed, with an error in a change of 0.63 eV, where 0.5 was allowed and predicting no change gives 1.03", "least_change_taken_as_resolved": "0.65 eV"}}, "failed": {"barrier for electrons": "an error in a change of 1.63 eV, against a bar of 0.50 and 1.60 for predicting no change"}}, "known_limit": "Against 12 measured cases on GaN and SiC, ten of this method's conduction edges were within about 0.8 eV, as often high as low. MgO's was about 3 eV too low, and that of an oxide of Al and Ti 1.5 eV too high. So a change in the barrier for electrons between insulators was no better than predicting none.", "caveats": ["By our own rule, a cell is partly crystallised if its cations' strongest Bragg peak is over half a perfect crystal's. Glassy ones have 0.15 to 0.4 of it, and some lie between.", "The hybrid's gaps of these glasses can miss those of real films by about 2 eV either way. Silica's is 9.9 eV against a measured 8.9 (Afanas'ev and Stesmans, 2000), and MgO's barriers on GaN are 2.3 eV for holes and 0.1 for electrons, against a measured 1.2 and 2.8 (Supardan and colleagues, 2019)."], "against_photoemission": "This very pair wasn't compared. In the check's SiO₂ on 4H-SiC, the insulator's conduction edge over the channel's valence edge is 0.13 eV above one group's measured value, and the barrier for holes is 0.88 eV above one group's measured value. This design may miss by another amount.", "quench_ps": 13.8, "partly_crystallised": false, "strongest_bragg_peak_of_the_cations": 0.244, "barriers_ev": {"electrons": 3.534, "holes": 2.701}, "r2scan_gap_at_one_k_point_ev": 0.953, "largest_force_left_ev_angstrom": 0.044, "structure_from_learned_potential": {"lattice_angstrom": [[9.228, 5.328, 0.0], [-9.228, 5.328, 0.0], [0.0, 0.0, 44.485]], "sites_fractional": [["Si", 0.0035, 0.5088, 0.6134], ["Si", 0.1666, 0.8323, 0.6154], ["Si", 0.9959, 0.9969, 0.6158], ["Si", 0.1726, 0.3393, 0.6122], ["Si", 0.3391, 0.669, 0.6163], ["Si", 0.3381, 0.1701, 0.6165], ["Si", 0.5027, 0.4976, 0.6155], ["Si", 0.6578, 0.824, 0.6171], ["Si", 0.5116, 0.0035, 0.6158], ["Si", 0.6667, 0.3371, 0.6152], ["Si", 0.8381, 0.6681, 0.6144], ["Si", 0.8473, 0.1832, 0.6162], ["C", 0.1727, 0.6705, 0.6013], ["C", 0.3378, 0.0012, 0.6042], ["C", 0.1669, 0.1654, 0.6028], ["C", 0.3404, 0.5038, 0.6011], ["C", 0.5017, 0.8347, 0.6012], ["C", 0.5004, 0.3329, 0.6004], ["C", 0.6698, 0.6658, 0.6021], ["C", 0.8299, 0.0026, 0.6045], ["C", 0.6754, 0.1742, 0.6025], ["C", 0.8337, 0.5008, 0.6007], ["C", 0.0025, 0.8359, 0.6009], ["C", 0.0069, 0.3422, 0.6001], ["Si", 0.1682, 0.6675, 0.559], ["Si", 0.334, 0.0, 0.5601], ["Si", 0.1669, 0.1659, 0.5595], ["Si", 0.3351, 0.5011, 0.5589], ["Si", 0.5002, 0.8335, 0.5592], ["Si", 0.4999, 0.3333, 0.5588], ["Si", 0.667, 0.6663, 0.5594], ["Si", 0.8318, 0.0004, 0.5602], ["Si", 0.6686, 0.1681, 0.5595], ["Si", 0.8327, 0.4998, 0.5587], ["Si", 0.0004, 0.8338, 0.5589], ["Si", 0.0005, 0.3347, 0.5583], ["C", 0.1667, 0.5, 0.5454], ["C", 0.3333, 0.8333, 0.5454], ["C", 0.1667, 1.0, 0.5454], ["C", 0.3333, 0.3333, 0.5454], ["C", 0.5, 0.6667, 0.5454], ["C", 0.5, 0.1667, 0.5454], ["C", 0.6667, 0.5, 0.5454], ["C", 0.8333, 0.8333, 0.5454], ["C", 0.6667, 1.0, 0.5454], ["C", 0.8333, 0.3333, 0.5454], ["C", 0.0, 0.6667, 0.5454], ["C", 0.0, 0.1667, 0.5454], ["Si", 0.1667, 0.5, 0.5028], ["Si", 0.3333, 0.8333, 0.5028], ["Si", 0.1667, 1.0, 0.5028], ["Si", 0.3333, 0.3333, 0.5028], ["Si", 0.5, 0.6667, 0.5028], ["Si", 0.5, 0.1667, 0.5028], ["Si", 0.6667, 0.5, 0.5028], ["Si", 0.8333, 0.8333, 0.5028], ["Si", 0.6667, 1.0, 0.5028], ["Si", 0.8333, 0.3333, 0.5028], ["Si", 0.0, 0.6667, 0.5028], ["Si", 0.0, 0.1667, 0.5028], ["C", 0.1667, 0.6667, 0.4887], ["C", 0.3333, 0.0, 0.4887], ["C", 0.1667, 0.1667, 0.4887], ["C", 0.3333, 0.5, 0.4887], ["C", 0.5, 0.8333, 0.4887], ["C", 0.5, 0.3333, 0.4887], ["C", 0.6667, 0.6667, 0.4887], ["C", 0.8333, 0.0, 0.4887], ["C", 0.6667, 0.1667, 0.4887], ["C", 0.8333, 0.5, 0.4887], ["C", 0.0, 0.8333, 0.4887], ["C", 0.0, 0.3333, 0.4887], ["Si", 0.1667, 0.6667, 0.4462], ["Si", 0.3333, 0.0, 0.4462], ["Si", 0.1667, 0.1667, 0.4462], ["Si", 0.3333, 0.5, 0.4462], ["Si", 0.5, 0.8333, 0.4462], ["Si", 0.5, 0.3333, 0.4462], ["Si", 0.6667, 0.6667, 0.4462], ["Si", 0.8333, 0.0, 0.4462], ["Si", 0.6667, 0.1667, 0.4462], ["Si", 0.8333, 0.5, 0.4462], ["Si", 0.0, 0.8333, 0.4462], ["Si", 0.0, 0.3333, 0.4462], ["C", 1.0, 0.5, 0.4322], ["C", 0.1667, 0.8333, 0.4322], ["C", 0.0, 0.0, 0.4322], ["C", 0.1667, 0.3333, 0.4322], ["C", 0.3333, 0.6667, 0.4322], ["C", 0.3333, 0.1667, 0.4322], ["C", 0.5, 0.5, 0.4322], ["C", 0.6667, 0.8333, 0.4322], ["C", 0.5, 1.0, 0.4322], ["C", 0.6667, 0.3333, 0.4322], ["C", 0.8333, 0.6667, 0.4322], ["C", 0.8333, 0.1667, 0.4322], ["Si", 1.0, 0.5, 0.3896], ["Si", 0.1667, 0.8333, 0.3896], ["Si", 0.0, 0.0, 0.3896], ["Si", 0.1667, 0.3333, 0.3896], ["Si", 0.3333, 0.6667, 0.3896], ["Si", 0.3333, 0.1667, 0.3896], ["Si", 0.5, 0.5, 0.3896], ["Si", 0.6667, 0.8333, 0.3896], ["Si", 0.5, 1.0, 0.3896], ["Si", 0.6667, 0.3333, 0.3896], ["Si", 0.8333, 0.6667, 0.3896], ["Si", 0.8333, 0.1667, 0.3896], ["C", 0.1667, 0.6667, 0.3755], ["C", 0.3333, 0.0, 0.3755], ["C", 0.1667, 0.1667, 0.3755], ["C", 0.3333, 0.5, 0.3755], ["C", 0.5, 0.8333, 0.3755], ["C", 0.5, 0.3333, 0.3755], ["C", 0.6667, 0.6667, 0.3755], ["C", 0.8333, 0.0, 0.3755], ["C", 0.6667, 0.1667, 0.3755], ["C", 0.8333, 0.5, 0.3755], ["C", 0.0, 0.8333, 0.3755], ["C", 0.0, 0.3333, 0.3755], ["H", 0.1667, 0.6667, 0.3514], ["H", 0.3333, 0.0, 0.3514], ["H", 0.1667, 0.1667, 0.3514], ["H", 0.3333, 0.5, 0.3514], ["H", 0.5, 0.8333, 0.3514], ["H", 0.5, 0.3333, 0.3514], ["H", 0.6667, 0.6667, 0.3514], ["H", 0.8333, 0.0, 0.3514], ["H", 0.6667, 0.1667, 0.3514], ["H", 0.8333, 0.5, 0.3514], ["H", 0.0, 0.8333, 0.3514], ["H", 0.0, 0.3333, 0.3514], ["Si", 0.9968, 0.5017, 0.0015], ["Si", 0.1677, 0.8326, 0.9985], ["Si", 0.9986, 0.0039, 0.9995], ["Si", 0.1595, 0.3374, 0.9977], ["Si", 0.3326, 0.6681, 0.9991], ["Si", 0.3299, 0.1711, 0.9999], ["Si", 0.504, 0.502, 0.0004], ["Si", 0.6668, 0.8339, 0.9997], ["Si", 0.4957, 0.9965, 0.9993], ["Si", 0.652, 0.3213, 0.9985], ["Si", 0.8215, 0.6602, 0.9982], ["Si", 0.8343, 0.172, 0.9993], ["C", 0.1659, 0.6677, 0.0144], ["C", 0.3309, 0.002, 0.0135], ["C", 0.1638, 0.1711, 0.0133], ["C", 0.3322, 0.4999, 0.0118], ["C", 0.4991, 0.8328, 0.0139], ["C", 0.4967, 0.3332, 0.015], ["C", 0.6654, 0.6689, 0.0151], ["C", 0.8319, 0.0028, 0.0135], ["C", 0.6631, 0.1627, 0.0131], ["C", 0.8237, 0.4946, 0.0126], ["C", 0.9962, 0.8306, 0.0109], ["C", 0.9978, 0.3353, 0.0153], ["Si", 0.167, 0.6672, 0.0566], ["Si", 0.3329, 0.0003, 0.0561], ["Si", 0.1662, 0.168, 0.0561], ["Si", 0.3328, 0.4998, 0.0557], ["Si", 0.4999, 0.8332, 0.0564], ["Si", 0.4998, 0.3333, 0.0568], ["Si", 0.6667, 0.6672, 0.0568], ["Si", 0.833, 0.0008, 0.0562], ["Si", 0.6661, 0.1659, 0.0561], ["Si", 0.8308, 0.4987, 0.0559], ["Si", 0.9993, 0.8325, 0.0554], ["Si", 0.9999, 0.3333, 0.0569], ["C", 0.1667, 0.5, 0.0706], ["C", 0.3333, 0.8333, 0.0706], ["C", 0.1667, 1.0, 0.0706], ["C", 0.3333, 0.3333, 0.0706], ["C", 0.5, 0.6667, 0.0706], ["C", 0.5, 0.1667, 0.0706], ["C", 0.6667, 0.5, 0.0706], ["C", 0.8333, 0.8333, 0.0706], ["C", 0.6667, 1.0, 0.0706], ["C", 0.8333, 0.3333, 0.0706], ["C", 0.0, 0.6667, 0.0706], ["C", 0.0, 0.1667, 0.0706], ["Si", 0.1667, 0.5, 0.1132], ["Si", 0.3333, 0.8333, 0.1132], ["Si", 0.1667, 1.0, 0.1132], ["Si", 0.3333, 0.3333, 0.1132], ["Si", 0.5, 0.6667, 0.1132], ["Si", 0.5, 0.1667, 0.1132], ["Si", 0.6667, 0.5, 0.1132], ["Si", 0.8333, 0.8333, 0.1132], ["Si", 0.6667, 1.0, 0.1132], ["Si", 0.8333, 0.3333, 0.1132], ["Si", 0.0, 0.6667, 0.1132], ["Si", 0.0, 0.1667, 0.1132], ["C", 0.1667, 0.6667, 0.1274], ["C", 0.3333, 0.0, 0.1274], ["C", 0.1667, 0.1667, 0.1274], ["C", 0.3333, 0.5, 0.1274], ["C", 0.5, 0.8333, 0.1274], ["C", 0.5, 0.3333, 0.1274], ["C", 0.6667, 0.6667, 0.1274], ["C", 0.8333, 0.0, 0.1274], ["C", 0.6667, 0.1667, 0.1274], ["C", 0.8333, 0.5, 0.1274], ["C", 0.0, 0.8333, 0.1274], ["C", 0.0, 0.3333, 0.1274], ["Si", 0.1667, 0.6667, 0.1698], ["Si", 0.3333, 0.0, 0.1698], ["Si", 0.1667, 0.1667, 0.1698], ["Si", 0.3333, 0.5, 0.1698], ["Si", 0.5, 0.8333, 0.1698], ["Si", 0.5, 0.3333, 0.1698], ["Si", 0.6667, 0.6667, 0.1698], ["Si", 0.8333, 0.0, 0.1698], ["Si", 0.6667, 0.1667, 0.1698], ["Si", 0.8333, 0.5, 0.1698], ["Si", 0.0, 0.8333, 0.1698], ["Si", 0.0, 0.3333, 0.1698], ["C", 1.0, 0.5, 0.1838], ["C", 0.1667, 0.8333, 0.1838], ["C", 0.0, 0.0, 0.1838], ["C", 0.1667, 0.3333, 0.1838], ["C", 0.3333, 0.6667, 0.1838], ["C", 0.3333, 0.1667, 0.1838], ["C", 0.5, 0.5, 0.1838], ["C", 0.6667, 0.8333, 0.1838], ["C", 0.5, 1.0, 0.1838], ["C", 0.6667, 0.3333, 0.1838], ["C", 0.8333, 0.6667, 0.1838], ["C", 0.8333, 0.1667, 0.1838], ["Si", 1.0, 0.5, 0.2264], ["Si", 0.1667, 0.8333, 0.2264], ["Si", 0.0, 0.0, 0.2264], ["Si", 0.1667, 0.3333, 0.2264], ["Si", 0.3333, 0.6667, 0.2264], ["Si", 0.3333, 0.1667, 0.2264], ["Si", 0.5, 0.5, 0.2264], ["Si", 0.6667, 0.8333, 0.2264], ["Si", 0.5, 1.0, 0.2264], ["Si", 0.6667, 0.3333, 0.2264], ["Si", 0.8333, 0.6667, 0.2264], ["Si", 0.8333, 0.1667, 0.2264], ["C", 0.1667, 0.6667, 0.2406], ["C", 0.3333, 0.0, 0.2406], ["C", 0.1667, 0.1667, 0.2406], ["C", 0.3333, 0.5, 0.2406], ["C", 0.5, 0.8333, 0.2406], ["C", 0.5, 0.3333, 0.2406], ["C", 0.6667, 0.6667, 0.2406], ["C", 0.8333, 0.0, 0.2406], ["C", 0.6667, 0.1667, 0.2406], ["C", 0.8333, 0.5, 0.2406], ["C", 0.0, 0.8333, 0.2406], ["C", 0.0, 0.3333, 0.2406], ["H", 0.1667, 0.6667, 0.2646], ["H", 0.3333, 0.0, 0.2646], ["H", 0.1667, 0.1667, 0.2646], ["H", 0.3333, 0.5, 0.2646], ["H", 0.5, 0.8333, 0.2646], ["H", 0.5, 0.3333, 0.2646], ["H", 0.6667, 0.6667, 0.2646], ["H", 0.8333, 0.0, 0.2646], ["H", 0.6667, 0.1667, 0.2646], ["H", 0.8333, 0.5, 0.2646], ["H", 0.0, 0.8333, 0.2646], ["H", 0.0, 0.3333, 0.2646], ["O", 0.1711, 0.3531, 0.6489], ["O", 0.6559, 0.5419, 0.7419], ["O", 0.0596, 0.1704, 0.9121], ["Si", 0.9371, 0.2366, 0.8469], ["O", 0.4264, 0.9474, 0.7536], ["O", 0.7886, 0.6425, 0.9618], ["O", 0.6406, 0.7107, 0.7046], ["O", 0.3233, 0.7331, 0.8566], ["P", 0.1768, 0.2746, 0.8882], ["O", 0.0695, 0.5822, 0.7953], ["Si", 0.4649, 0.2319, 0.939], ["O", 0.8667, 0.8932, 0.9157], ["Si", 0.7045, 0.8268, 0.9277], ["O", 0.133, 0.3506, 0.9611], ["P", 0.0483, 0.3081, 0.6723], ["O", 0.997, 0.4958, 0.965], ["P", 0.5553, 0.0065, 0.7725], ["O", 0.5265, 0.3878, 0.9214], ["O", 0.8036, 0.136, 0.8684], ["Si", 0.0043, 0.8232, 0.8457], ["O", 0.353, 0.6675, 0.6524], ["O", 0.3736, 0.5705, 0.7011], ["O", 0.6408, 0.6538, 0.9189], ["O", 0.8011, 0.7986, 0.7529], ["O", 0.1346, 0.804, 0.6522], ["O", 0.1929, 0.8266, 0.962], ["Si", 0.9582, 0.9485, 0.746], ["O", 0.1033, 0.9567, 0.7582], ["O", 0.6014, 0.6775, 0.8125], ["O", 0.701, 0.0873, 0.7523], ["O", 0.2853, 0.9395, 0.8701], ["O", 0.3413, 0.818, 0.9117], ["Si", 0.4856, 0.7059, 0.6791], ["Si", 0.6804, 0.4277, 0.8431], ["Si", 0.0247, 0.1904, 0.7885], ["O", 0.6178, 0.774, 0.8652], ["O", 0.5349, 0.6824, 0.7562], ["O", 0.5349, 0.3015, 0.8269], ["P", 0.3672, 0.8558, 0.8768], ["O", 0.9441, 0.3819, 0.9143], ["O", 0.8932, 0.272, 0.7193], ["O", 0.4799, 0.2888, 0.7667], ["O", 0.202, 0.5647, 0.7423], ["O", 0.6087, 0.2832, 0.9626], ["Si", 0.5774, 0.3675, 0.7378], ["Si", 0.1745, 0.5332, 0.7798], ["O", 0.3258, 0.0623, 0.7997], ["P", 0.6587, 0.6869, 0.7375], ["O", 0.6788, 0.1975, 0.9111], ["Si", 0.2405, 0.0393, 0.8911], ["O", 0.0435, 0.1813, 0.6886], ["O", 0.0124, 0.6739, 0.8494], ["P", 0.9974, 0.6662, 0.6668], ["P", 0.7436, 0.2126, 0.7286], ["O", 0.5774, 0.896, 0.7914], ["O", 0.6477, 0.3403, 0.652], ["Si", 0.6707, 0.0625, 0.8924], ["O", 0.9902, 0.6579, 0.6991], ["Si", 0.9213, 0.0112, 0.6833], ["Si", 0.6128, 0.9992, 0.6833], ["O", 0.4764, 0.9749, 0.9623], ["O", 0.6183, 0.7746, 0.6522], ["O", 0.7688, 0.0064, 0.6819], ["Si", 0.5067, 0.7191, 0.7912], ["Si", 0.7865, 0.3707, 0.9059], ["O", 0.6307, 0.1368, 0.7025], ["O", 0.3336, 0.187, 0.9633], ["O", 0.3619, 0.1928, 0.6533], ["O", 0.9481, 0.0843, 0.7592], ["O", 0.4008, 0.1135, 0.9125], ["O", 0.8335, 0.7792, 0.8396], ["O", 0.4997, 0.4747, 0.6525], ["O", 0.7754, 0.5018, 0.9224], ["O", 0.338, 0.6888, 0.9623], ["P", 0.2352, 0.4746, 0.7194], ["O", 0.5886, 0.1353, 0.7938], ["O", 0.5268, 0.9821, 0.8717], ["O", 0.8623, 0.6663, 0.6512], ["O", 0.5503, 0.0165, 0.6513], ["O", 0.2539, 0.4271, 0.8963], ["O", 0.0002, 0.5342, 0.6502], ["O", 0.1113, 0.4426, 0.6926], ["O", 0.4963, 0.846, 0.6963], ["O", 0.6757, 0.8329, 0.9633], ["O", 0.6303, 0.5423, 0.854], ["O", 0.5099, 0.3338, 0.7039], ["O", 0.5292, 0.5074, 0.9643], ["O", 0.3354, 0.6247, 0.7939], ["Si", 0.16, 0.0098, 0.7929], ["Si", 0.9728, 0.54, 0.8265], ["O", 0.1409, 0.9759, 0.9211], ["O", 0.8531, 0.2028, 0.9626], ["O", 0.8039, 0.4868, 0.8167], ["O", 0.0755, 0.955, 0.8681], ["O", 0.9722, 0.974, 0.652], ["Si", 0.4807, 0.2034, 0.7976], ["P", 0.652, 0.5353, 0.9381], ["P", 0.6693, 0.7001, 0.8459], ["O", 0.271, 0.204, 0.8807], ["O", 0.9039, 0.1577, 0.8138], ["O", 0.6541, 0.935, 0.9142], ["O", 0.9764, 0.4028, 0.8411], ["O", 0.7075, 0.3285, 0.7396], ["O", 0.0014, 0.0242, 0.9637], ["Si", 0.3367, 0.8296, 0.9479], ["O", 0.0609, 0.8678, 0.8114], ["O", 0.0838, 0.243, 0.8584], ["O", 0.2344, 0.3445, 0.7297], ["O", 0.1448, 0.1508, 0.7994], ["Si", 0.0193, 0.0153, 0.9282], ["Si", 0.988, 0.3549, 0.9484], ["Si", 0.5048, 0.3351, 0.6679], ["O", 0.1039, 0.3611, 0.7816], ["O", 0.7487, 0.3858, 0.8707], ["O", 0.9539, 0.9335, 0.7098], ["O", 0.9039, 0.2496, 0.6535]]}, "structure_after_r2scan": {"lattice_angstrom": [[9.228, 5.328, 0.0], [-9.228, 5.328, 0.0], [0.0, 0.0, 44.485]], "sites_fractional": [["Si", 0.0032, 0.5078, 0.6142], ["Si", 0.1667, 0.8319, 0.6159], ["Si", 0.9964, 0.9964, 0.6162], ["Si", 0.1723, 0.3382, 0.6131], ["Si", 0.3387, 0.6684, 0.6169], ["Si", 0.3376, 0.1692, 0.6169], ["Si", 0.5023, 0.4968, 0.6163], ["Si", 0.6575, 0.8228, 0.6179], ["Si", 0.5108, 0.0025, 0.6163], ["Si", 0.6663, 0.3361, 0.6159], ["Si", 0.8381, 0.6676, 0.6151], ["Si", 0.8464, 0.1817, 0.6166], ["C", 0.1724, 0.6697, 0.6016], ["C", 0.3376, 0.0006, 0.6044], ["C", 0.1669, 0.1652, 0.603], ["C", 0.3396, 0.5028, 0.6017], ["C", 0.5016, 0.8341, 0.6015], ["C", 0.5004, 0.3325, 0.6007], ["C", 0.6698, 0.6651, 0.6026], ["C", 0.83, 0.0016, 0.6048], ["C", 0.6748, 0.1732, 0.6029], ["C", 0.8334, 0.5, 0.6011], ["C", 0.0025, 0.8354, 0.6012], ["C", 0.0067, 0.3413, 0.6007], ["Si", 0.1683, 0.6673, 0.5593], ["Si", 0.3339, 0.9997, 0.5602], ["Si", 0.167, 0.1659, 0.5597], ["Si", 0.335, 0.5009, 0.5593], ["Si", 0.5001, 0.8333, 0.5595], ["Si", 0.5, 0.3333, 0.5591], ["Si", 0.6671, 0.6661, 0.5597], ["Si", 0.8315, 0.0001, 0.5604], ["Si", 0.6687, 0.168, 0.5597], ["Si", 0.8326, 0.4996, 0.559], ["Si", 0.0004, 0.8336, 0.5592], ["Si", 0.0006, 0.3348, 0.5586], ["C", 0.1667, 0.5, 0.5454], ["C", 0.3333, 0.8333, 0.5454], ["C", 0.1667, 1.0, 0.5454], ["C", 0.3333, 0.3333, 0.5454], ["C", 0.5, 0.6667, 0.5454], ["C", 0.5, 0.1667, 0.5454], ["C", 0.6667, 0.5, 0.5454], ["C", 0.8333, 0.8333, 0.5454], ["C", 0.6667, 1.0, 0.5454], ["C", 0.8333, 0.3333, 0.5454], ["C", 0.0, 0.6667, 0.5454], ["C", 0.0, 0.1667, 0.5454], ["Si", 0.1667, 0.5, 0.5028], ["Si", 0.3333, 0.8333, 0.5028], ["Si", 0.1667, 1.0, 0.5028], ["Si", 0.3333, 0.3333, 0.5028], ["Si", 0.5, 0.6667, 0.5028], ["Si", 0.5, 0.1667, 0.5028], ["Si", 0.6667, 0.5, 0.5028], ["Si", 0.8333, 0.8333, 0.5028], ["Si", 0.6667, 1.0, 0.5028], ["Si", 0.8333, 0.3333, 0.5028], ["Si", 0.0, 0.6667, 0.5028], ["Si", 0.0, 0.1667, 0.5028], ["C", 0.1667, 0.6667, 0.4887], ["C", 0.3333, 0.0, 0.4887], ["C", 0.1667, 0.1667, 0.4887], ["C", 0.3333, 0.5, 0.4887], ["C", 0.5, 0.8333, 0.4887], ["C", 0.5, 0.3333, 0.4887], ["C", 0.6667, 0.6667, 0.4887], ["C", 0.8333, 0.0, 0.4887], ["C", 0.6667, 0.1667, 0.4887], ["C", 0.8333, 0.5, 0.4887], ["C", 0.0, 0.8333, 0.4887], ["C", 0.0, 0.3333, 0.4887], ["Si", 0.1667, 0.6667, 0.4462], ["Si", 0.3333, 0.0, 0.4462], ["Si", 0.1667, 0.1667, 0.4462], ["Si", 0.3333, 0.5, 0.4462], ["Si", 0.5, 0.8333, 0.4462], ["Si", 0.5, 0.3333, 0.4462], ["Si", 0.6667, 0.6667, 0.4462], ["Si", 0.8333, 0.0, 0.4462], ["Si", 0.6667, 0.1667, 0.4462], ["Si", 0.8333, 0.5, 0.4462], ["Si", 0.0, 0.8333, 0.4462], ["Si", 0.0, 0.3333, 0.4462], ["C", 1.0, 0.5, 0.4322], ["C", 0.1667, 0.8333, 0.4322], ["C", 0.0, 0.0, 0.4322], ["C", 0.1667, 0.3333, 0.4322], ["C", 0.3333, 0.6667, 0.4322], ["C", 0.3333, 0.1667, 0.4322], ["C", 0.5, 0.5, 0.4322], ["C", 0.6667, 0.8333, 0.4322], ["C", 0.5, 1.0, 0.4322], ["C", 0.6667, 0.3333, 0.4322], ["C", 0.8333, 0.6667, 0.4322], ["C", 0.8333, 0.1667, 0.4322], ["Si", 1.0, 0.5, 0.3896], ["Si", 0.1667, 0.8333, 0.3896], ["Si", 0.0, 0.0, 0.3896], ["Si", 0.1667, 0.3333, 0.3896], ["Si", 0.3333, 0.6667, 0.3896], ["Si", 0.3333, 0.1667, 0.3896], ["Si", 0.5, 0.5, 0.3896], ["Si", 0.6667, 0.8333, 0.3896], ["Si", 0.5, 1.0, 0.3896], ["Si", 0.6667, 0.3333, 0.3896], ["Si", 0.8333, 0.6667, 0.3896], ["Si", 0.8333, 0.1667, 0.3896], ["C", 0.1667, 0.6667, 0.3755], ["C", 0.3333, 0.0, 0.3755], ["C", 0.1667, 0.1667, 0.3755], ["C", 0.3333, 0.5, 0.3755], ["C", 0.5, 0.8333, 0.3755], ["C", 0.5, 0.3333, 0.3755], ["C", 0.6667, 0.6667, 0.3755], ["C", 0.8333, 0.0, 0.3755], ["C", 0.6667, 0.1667, 0.3755], ["C", 0.8333, 0.5, 0.3755], ["C", 0.0, 0.8333, 0.3755], ["C", 0.0, 0.3333, 0.3755], ["H", 0.1667, 0.6667, 0.3514], ["H", 0.3333, 0.0, 0.3514], ["H", 0.1667, 0.1667, 0.3514], ["H", 0.3333, 0.5, 0.3514], ["H", 0.5, 0.8333, 0.3514], ["H", 0.5, 0.3333, 0.3514], ["H", 0.6667, 0.6667, 0.3514], ["H", 0.8333, 0.0, 0.3514], ["H", 0.6667, 0.1667, 0.3514], ["H", 0.8333, 0.5, 0.3514], ["H", 0.0, 0.8333, 0.3514], ["H", 0.0, 0.3333, 0.3514], ["Si", 0.9962, 0.4993, 0.0019], ["Si", 0.1669, 0.8304, 0.9992], ["Si", 0.998, 0.0013, 1.0], ["Si", 0.159, 0.3347, 0.9984], ["Si", 0.3318, 0.6658, 0.9999], ["Si", 0.3293, 0.1683, 0.0006], ["Si", 0.5028, 0.4995, 0.0011], ["Si", 0.6657, 0.8311, 0.0004], ["Si", 0.495, 0.9943, 0.9999], ["Si", 0.6516, 0.3194, 0.9992], ["Si", 0.8211, 0.6579, 0.9987], ["Si", 0.8335, 0.1696, 0.9999], ["C", 0.1647, 0.6652, 0.0148], ["C", 0.3303, 1.0, 0.0139], ["C", 0.1631, 0.1686, 0.0136], ["C", 0.3315, 0.4979, 0.0122], ["C", 0.4987, 0.8309, 0.0144], ["C", 0.496, 0.3311, 0.0154], ["C", 0.6648, 0.6667, 0.0154], ["C", 0.8314, 0.0005, 0.0137], ["C", 0.6627, 0.1608, 0.0135], ["C", 0.8239, 0.493, 0.0129], ["C", 0.9957, 0.8288, 0.0112], ["C", 0.9973, 0.3334, 0.0157], ["Si", 0.1666, 0.6666, 0.0567], ["Si", 0.3328, 1.0, 0.0563], ["Si", 0.1661, 0.1677, 0.0562], ["Si", 0.3327, 0.4994, 0.0558], ["Si", 0.4999, 0.8329, 0.0565], ["Si", 0.4996, 0.3329, 0.0569], ["Si", 0.6666, 0.6668, 0.0569], ["Si", 0.8329, 0.0004, 0.0562], ["Si", 0.6659, 0.1654, 0.0562], ["Si", 0.8307, 0.4982, 0.056], ["Si", 0.9991, 0.832, 0.0555], ["Si", 0.9997, 0.333, 0.057], ["C", 0.1667, 0.5, 0.0706], ["C", 0.3333, 0.8333, 0.0706], ["C", 0.1667, 1.0, 0.0706], ["C", 0.3333, 0.3333, 0.0706], ["C", 0.5, 0.6667, 0.0706], ["C", 0.5, 0.1667, 0.0706], ["C", 0.6667, 0.5, 0.0706], ["C", 0.8333, 0.8333, 0.0706], ["C", 0.6667, 1.0, 0.0706], ["C", 0.8333, 0.3333, 0.0706], ["C", 0.0, 0.6667, 0.0706], ["C", 0.0, 0.1667, 0.0706], ["Si", 0.1667, 0.5, 0.1132], ["Si", 0.3333, 0.8333, 0.1132], ["Si", 0.1667, 1.0, 0.1132], ["Si", 0.3333, 0.3333, 0.1132], ["Si", 0.5, 0.6667, 0.1132], ["Si", 0.5, 0.1667, 0.1132], ["Si", 0.6667, 0.5, 0.1132], ["Si", 0.8333, 0.8333, 0.1132], ["Si", 0.6667, 1.0, 0.1132], ["Si", 0.8333, 0.3333, 0.1132], ["Si", 0.0, 0.6667, 0.1132], ["Si", 0.0, 0.1667, 0.1132], ["C", 0.1667, 0.6667, 0.1274], ["C", 0.3333, 0.0, 0.1274], ["C", 0.1667, 0.1667, 0.1274], ["C", 0.3333, 0.5, 0.1274], ["C", 0.5, 0.8333, 0.1274], ["C", 0.5, 0.3333, 0.1274], ["C", 0.6667, 0.6667, 0.1274], ["C", 0.8333, 0.0, 0.1274], ["C", 0.6667, 0.1667, 0.1274], ["C", 0.8333, 0.5, 0.1274], ["C", 0.0, 0.8333, 0.1274], ["C", 0.0, 0.3333, 0.1274], ["Si", 0.1667, 0.6667, 0.1698], ["Si", 0.3333, 0.0, 0.1698], ["Si", 0.1667, 0.1667, 0.1698], ["Si", 0.3333, 0.5, 0.1698], ["Si", 0.5, 0.8333, 0.1698], ["Si", 0.5, 0.3333, 0.1698], ["Si", 0.6667, 0.6667, 0.1698], ["Si", 0.8333, 0.0, 0.1698], ["Si", 0.6667, 0.1667, 0.1698], ["Si", 0.8333, 0.5, 0.1698], ["Si", 0.0, 0.8333, 0.1698], ["Si", 0.0, 0.3333, 0.1698], ["C", 1.0, 0.5, 0.1838], ["C", 0.1667, 0.8333, 0.1838], ["C", 0.0, 0.0, 0.1838], ["C", 0.1667, 0.3333, 0.1838], ["C", 0.3333, 0.6667, 0.1838], ["C", 0.3333, 0.1667, 0.1838], ["C", 0.5, 0.5, 0.1838], ["C", 0.6667, 0.8333, 0.1838], ["C", 0.5, 1.0, 0.1838], ["C", 0.6667, 0.3333, 0.1838], ["C", 0.8333, 0.6667, 0.1838], ["C", 0.8333, 0.1667, 0.1838], ["Si", 1.0, 0.5, 0.2264], ["Si", 0.1667, 0.8333, 0.2264], ["Si", 0.0, 0.0, 0.2264], ["Si", 0.1667, 0.3333, 0.2264], ["Si", 0.3333, 0.6667, 0.2264], ["Si", 0.3333, 0.1667, 0.2264], ["Si", 0.5, 0.5, 0.2264], ["Si", 0.6667, 0.8333, 0.2264], ["Si", 0.5, 1.0, 0.2264], ["Si", 0.6667, 0.3333, 0.2264], ["Si", 0.8333, 0.6667, 0.2264], ["Si", 0.8333, 0.1667, 0.2264], ["C", 0.1667, 0.6667, 0.2406], ["C", 0.3333, 0.0, 0.2406], ["C", 0.1667, 0.1667, 0.2406], ["C", 0.3333, 0.5, 0.2406], ["C", 0.5, 0.8333, 0.2406], ["C", 0.5, 0.3333, 0.2406], ["C", 0.6667, 0.6667, 0.2406], ["C", 0.8333, 0.0, 0.2406], ["C", 0.6667, 0.1667, 0.2406], ["C", 0.8333, 0.5, 0.2406], ["C", 0.0, 0.8333, 0.2406], ["C", 0.0, 0.3333, 0.2406], ["H", 0.1667, 0.6667, 0.2646], ["H", 0.3333, 0.0, 0.2646], ["H", 0.1667, 0.1667, 0.2646], ["H", 0.3333, 0.5, 0.2646], ["H", 0.5, 0.8333, 0.2646], ["H", 0.5, 0.3333, 0.2646], ["H", 0.6667, 0.6667, 0.2646], ["H", 0.8333, 0.0, 0.2646], ["H", 0.6667, 0.1667, 0.2646], ["H", 0.8333, 0.5, 0.2646], ["H", 0.0, 0.8333, 0.2646], ["H", 0.0, 0.3333, 0.2646], ["O", 0.1694, 0.3498, 0.65], ["O", 0.6521, 0.5345, 0.7422], ["O", 0.0565, 0.1625, 0.9124], ["Si", 0.9328, 0.2284, 0.8479], ["O", 0.4125, 0.9368, 0.7547], ["O", 0.786, 0.6358, 0.9624], ["O", 0.6295, 0.6995, 0.7049], ["O", 0.3234, 0.7256, 0.8579], ["P", 0.1732, 0.266, 0.8883], ["O", 0.0651, 0.5713, 0.7969], ["Si", 0.4629, 0.2269, 0.9397], ["O", 0.8641, 0.8845, 0.9171], ["Si", 0.7014, 0.8197, 0.9285], ["O", 0.1316, 0.3466, 0.9618], ["P", 0.0451, 0.3046, 0.6729], ["O", 0.9966, 0.4916, 0.9654], ["P", 0.5432, 0.9958, 0.7729], ["O", 0.5234, 0.3823, 0.9223], ["O", 0.8036, 0.1303, 0.8703], ["Si", 0.0013, 0.8124, 0.8462], ["O", 0.3517, 0.6664, 0.6531], ["O", 0.3653, 0.5732, 0.7025], ["O", 0.6379, 0.6473, 0.9197], ["O", 0.7908, 0.7912, 0.7529], ["O", 0.1359, 0.8041, 0.6528], ["O", 0.1925, 0.8237, 0.9628], ["Si", 0.9492, 0.9401, 0.7462], ["O", 0.091, 0.9439, 0.7589], ["O", 0.597, 0.6714, 0.813], ["O", 0.6888, 0.0758, 0.7528], ["O", 0.2847, 0.9327, 0.8708], ["O", 0.3426, 0.8147, 0.9124], ["Si", 0.4827, 0.7039, 0.68], ["Si", 0.6746, 0.4182, 0.8437], ["Si", 0.0136, 0.1777, 0.7896], ["O", 0.6197, 0.7674, 0.8663], ["O", 0.5262, 0.6693, 0.7569], ["O", 0.528, 0.2927, 0.8276], ["P", 0.367, 0.85, 0.8775], ["O", 0.9405, 0.375, 0.9148], ["O", 0.8909, 0.2655, 0.723], ["O", 0.4745, 0.2849, 0.7673], ["O", 0.1917, 0.5543, 0.7438], ["O", 0.6057, 0.2779, 0.9635], ["Si", 0.5713, 0.3597, 0.7382], ["Si", 0.1678, 0.5206, 0.7811], ["O", 0.3176, 0.0579, 0.8], ["P", 0.6496, 0.6768, 0.7377], ["O", 0.6751, 0.1904, 0.9126], ["Si", 0.2391, 0.0321, 0.8917], ["O", 0.0394, 0.1791, 0.6899], ["O", 0.0042, 0.661, 0.8512], ["P", 0.9987, 0.6666, 0.6672], ["P", 0.7387, 0.2051, 0.7298], ["O", 0.5655, 0.8849, 0.7917], ["O", 0.6461, 0.3378, 0.6527], ["Si", 0.6686, 0.0568, 0.8936], ["O", 0.9931, 0.6596, 0.6996], ["Si", 0.9201, 0.0091, 0.6835], ["Si", 0.6118, 0.9973, 0.6833], ["O", 0.4743, 0.9708, 0.963], ["O", 0.6165, 0.773, 0.6529], ["O", 0.7679, 0.0048, 0.6823], ["Si", 0.4992, 0.7087, 0.7919], ["Si", 0.7829, 0.3634, 0.9066], ["O", 0.6311, 0.1345, 0.7028], ["O", 0.3322, 0.1825, 0.964], ["O", 0.3595, 0.1903, 0.6537], ["O", 0.9372, 0.0731, 0.7602], ["O", 0.3979, 0.1073, 0.9134], ["O", 0.8322, 0.7732, 0.8392], ["O", 0.4981, 0.473, 0.6535], ["O", 0.7718, 0.4932, 0.9235], ["O", 0.3364, 0.6856, 0.9632], ["P", 0.2286, 0.4705, 0.7201], ["O", 0.5779, 0.124, 0.7945], ["O", 0.5263, 0.9764, 0.8726], ["O", 0.8628, 0.6664, 0.652], ["O", 0.5468, 0.0146, 0.6519], ["O", 0.2494, 0.4171, 0.8972], ["O", 0.0004, 0.5333, 0.651], ["O", 0.1027, 0.4364, 0.6937], ["O", 0.4974, 0.8458, 0.6973], ["O", 0.6727, 0.8263, 0.964], ["O", 0.6301, 0.537, 0.8544], ["O", 0.5047, 0.3267, 0.7043], ["O", 0.5284, 0.5019, 0.9651], ["O", 0.3289, 0.6107, 0.7953], ["Si", 0.1501, 0.9959, 0.7934], ["Si", 0.967, 0.5294, 0.8278], ["O", 0.1386, 0.9685, 0.9216], ["O", 0.8526, 0.2005, 0.9633], ["O", 0.7987, 0.475, 0.8175], ["O", 0.0722, 0.9432, 0.8687], ["O", 0.9751, 0.9756, 0.6524], ["Si", 0.4732, 0.1966, 0.798], ["P", 0.6494, 0.5295, 0.9389], ["P", 0.6688, 0.6945, 0.8461], ["O", 0.2675, 0.1955, 0.8811], ["O", 0.8935, 0.1493, 0.8149], ["O", 0.6532, 0.9302, 0.9154], ["O", 0.9719, 0.3948, 0.8432], ["O", 0.6995, 0.3185, 0.7411], ["O", 0.0019, 0.0209, 0.9641], ["Si", 0.3352, 0.8258, 0.9485], ["O", 0.0618, 0.852, 0.812], ["O", 0.0799, 0.2338, 0.8587], ["O", 0.2331, 0.3428, 0.7302], ["O", 0.1257, 0.1296, 0.8016], ["Si", 0.0173, 0.0083, 0.9288], ["Si", 0.9876, 0.3511, 0.9488], ["Si", 0.5024, 0.3317, 0.6681], ["O", 0.0999, 0.3492, 0.7833], ["O", 0.7396, 0.3747, 0.8715], ["O", 0.9471, 0.9281, 0.71], ["O", 0.9013, 0.2478, 0.6543]]}, "definitions": "The barrier for holes is the channel's valence edge less the insulator's, and that for electrons is the insulator's conduction edge less the channel's. By our own rule, the glass's valence edge passes over one filled level for every 20 anions, which in oxides usually puts it 0.2 to 0.7 eV under the highest, and with nitrogen can put it further. Its conduction edge passes over up to as many empty levels that are spread over fewer than ten atoms.", "run_times": ["r²SCAN and HSE06 on the channel's crystal (8 atoms): 8 s on 16 vCPUs (Intel Xeon).", "melt, quench and vibrations of the glass with PET-MAD, 6 runs (107 atoms): 1,689 to 2,292 s each on 4 vCPUs (AMD EPYC).", "r²SCAN relaxation of the glass in the DFT code, 6 runs (107 atoms): 137 to 376 s each on 16 vCPUs (AMD EPYC).", "levels of the glass in the DFT code, once with HSE06 and twice with dielectric-dependent PBE0, 6 runs (107 atoms): 205 to 397 s each on 16 vCPUs (AMD EPYC, Intel Xeon).", "melt and quench of the insulator on the channel with PET-MAD, 10 runs (284 atoms): 713 to 10,045 s each on 16 vCPUs (AMD EPYC, Intel Xeon).", "r²SCAN relaxation of the stack in the DFT code, 10 runs (380 atoms): 140 to 341 s each on 16 vCPUs (AMD EPYC, Intel Xeon)."]}